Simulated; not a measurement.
{"formula": "SrCaSn2", "space_group": "P4/mmm", "property": "plasma frequency and Fermi velocity", "method": {"name": "r²SCAN", "program": "The DFT code and BoltzTraP2 26.3.1", "known_error": "In our tests on 28 metals, its plasma frequencies missed the measured ones by 13% in the median and were mostly too high, most of all in the magnets Fe and FeSn, at 1.7 and 2.6 times the measured."}, "notes": ["BoltzTraP2 interpolated the bands from 14875 irreducible k-points. The sums over the Fermi surface are at 300 K, without spin–orbit coupling. The plasma frequency is Drude's, unscreened. All electrons are taken to have one mean free path λ, which isn't calculated. Correlations that make electrons heavier are left out."], "structure": {"cell": {"a": 5.056, "c": 4.682}, "sites": [["Sr", "1a", 0, 0, 0], ["Ca", "1c", 0.5, 0.5, 0], ["Sn", "2e", 0, 0.5, 0.5]], "relaxed_in": "r²SCAN", "starting_structure": "a calculated one from the Alexandria database"}, "values": {"plasma_frequency_eV": 5.43, "rms_fermi_velocity_1e5_m_per_s": 10.0, "resistivity_times_mean_free_path_1e-16_ohm_m2": 17.6, "lowest_plasma_frequency_eV": 2.72, "highest_plasma_frequency_eV": 6.37, "resistivity_times_mean_free_path_along_best_axis_1e-16_ohm_m2": 13.1, "resistivity_times_mean_free_path_along_worst_axis_1e-16_ohm_m2": 55.2}, "ground_state": {"method": "r²SCAN", "program": "dft", "energy_above_hull_meV_per_atom": 112, "magnetic_order": "none"}, "notes_on_the_results": {"notes": ["The plasma frequency is 6.37 eV in the ab plane and 2.72 along c, with a root mean square of 5.43. On their own k-mesh, these sums have 0.34 states per eV and atom at the Fermi level.", "The resistivity times λ is 13.1 × 10⁻¹⁶ Ω m² in the ab plane and 55.2 along c, with a harmonic mean of 17.6.", "The remaining notes are on the crystal's structure and ground state.", "Another structure of this formula, one from Alexandria in space group Pmc2_1, lies 81 meV per atom below the crystal."]}, "run_times": {"this_property": ["r²SCAN single point with band energies, 9 runs (4 atoms, 360 k-points): from 11 s (bands at 70 k-points) to 36 s (bands at 320 k-points) on 4 vCPUs (Intel Xeon), summing to 2.8 min.", "r²SCAN single point with band energies, 8 runs (4 atoms, 360 k-points): from 19 s (bands at 1,050 k-points) to 31 s (bands at 3,610 k-points) on 16 vCPUs (Intel Xeon), summing to 3.5 min.", "BoltzTraP2, band interpolation and Boltzmann transport, 5 runs (4 atoms, 3 bands): from 7 s (415 irreducible k-points) to 57 s (2,660 irreducible k-points) on 4 vCPUs (Intel Xeon), summing to 95 s.", "BoltzTraP2, band interpolation and Boltzmann transport, 2 runs (4 atoms, 3 bands): 4.1 min (7,220 irreducible k-points) and 14 min (14,875 irreducible k-points) on 32 vCPUs (AMD EPYC).", "Together these used 11 vCPU-hours."]}}